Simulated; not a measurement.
{"material": "amorphous SiO₂/largely crystalline HfO₂ with an oxide layer of 75% Al and 25% Sn", "family": "dipole layers between amorphous silica and largely crystalline hafnia", "design": {"dopant": "Sn", "codopant": "Al", "share": 75}, "added_cations_1e14_per_cm2": {"Al": 5.44, "Sn": 1.81}, "method": "Learned potentials made this structure. NEP89 quenched the two films, and PET-MAD relaxed them, and then, with every mass set to 25 u, melted the middle of the stack at 5000 K, held it at 3200 K for 4.5 ps, cooled it to 1400 K in 9 ps and then to 100 K, and relaxed it. r²SCAN at 500 eV (PAW, Γ point, dipole correction) then relaxed it for up to 12 steps, towards 0.12 eV/Å. Atoms tagged 0 stayed where the potentials put them, and those tagged 2 moved as one body. The undoped stacks' and crystalline oxides' values were calculated beforehand in the DFT code, with the same PAW files. A threshold shift is the vacuum step of a blank, which is the same stack with a layer of HfO₂, less this stack's.", "check_against_measurements": "This method missed its check: for six elements, differences between mean shifts were 0.32 V off, where 0.25 was allowed and predicting no change gives 0.44. That supports a large change's direction, and not its size. The other quantities are unchecked. Measured with Al alone, in other stacks: +40 mV for each 10¹⁴/cm² (Suarez-Segovia et al., IEEE Electron Device Letters), and +0.12 V for 0.56 nm of its oxide (Zheng et al., IEEE Transactions on Electron Devices, 2022). No measured shift was compared for Sn.", "limits": "There is no silicon channel, gate metal or fixed charge, and the layer was put at the interface by hand. The potentials have no explicit long-range electrostatics. PET-MAD's energies favour large dipoles more than r²SCAN's do, so it probably exaggerates differences between layers. The slab's free faces can set its gap. The melt's height is fixed by an assumed volume for each oxide, which the added thickness mostly repeats.", "note": "This is one small glass. Its step scatters from glass to glass by 0.6 to 1.2 V, depending on the layer, so only the mean of many is a prediction. A state's shares are as the DFT code divides it among the atoms, and another division would give other shares.", "zero_of_the_shifts": "The blank only adds HfO₂ to HfO₂, which should shift nothing, yet its vacuum step lies 0.26 ± 0.05 V from that of the stack with no layer, for an unknown cause. So the zero of these shifts is unsure by about that much, and those from the blank were mostly more negative than the measured ones. This layer's mean shift is negative from the blank and positive from the stack with no layer, so the calculation doesn't show which way it moves a threshold.", "threshold_shift_of_all_cells_V": {"mean": -0.05, "standard_error": 0.076, "cells": 117, "mean_from_the_stack_with_no_layer": 0.253}, "left_out_of_the_mean_because": "the gap was under 0.2 eV", "r2SCAN": {"vacuum_step_hafnia_less_silica_eV": 0.144, "slab_gap_eV": 0.177, "highest_filled_state_shares": {"O": 0.95, "Si": 0.0, "Hf": 0.05, "Al": 0.0, "Sn": 0.0}, "lowest_empty_state_shares": {"O": 0.52, "Si": 0.02, "Hf": 0.01, "Al": 0.01, "Sn": 0.44}, "threshold_shift_V": -1.17, "largest_force_left_eV_per_angstrom": 0.545, "dopants": {"Al": {"effective_coordination_number": 4.33, "oxygen_bond_angstrom": 1.802, "share_of_its_oxygens_on_Si": 0.04, "share_of_its_oxygens_on_Hf": 0.83}, "Sn": {"effective_coordination_number": 3.96, "oxygen_bond_angstrom": 1.974, "share_of_its_oxygens_on_Si": 0.12, "share_of_its_oxygens_on_Hf": 0.62}}, "Si_O_Si_bridges": 46, "oxygens_on_one_Si": 4, "O_O_bonds": 0}, "structure_from_the_learned_potentials": {"cell_angstrom": [10.5, 10.5, 29.0], "elements": "O Si O Si O O O O O O Si O Si O O O O Si O Si O O O Si O O Si O O O O Si Si Si O O Si O Si O O O O O O O Si Si Si O Si O Si Si O Si O O O O Si O Si Si O O O O O O Si O O Hf O O O O O O O Hf O O Hf O O Hf Hf Hf Hf O O O O O Hf O O O O O Hf O Hf Hf Hf O Hf O Hf Hf O O O Hf O Hf Hf O O O O Hf O O O O O O Hf O O Hf O O Hf O O Hf Hf O O O O Al O Al Al O O O O O O Sn O O Al O Sn Al Al O O", "tags": "100011000101101101011011100110011111000111001110001001111000010000000100112112122211122211122211212112212121122112112112212212222112221121122211111111111111111111111", "positions_angstrom": [[0.99, 3.236, 10.42], [8.499, 0.38, 6.62], [6.005, 5.307, 8.213], [9.253, 5.872, 7.156], [7.823, 10.379, 19.834], [6.869, 3.733, 10.212], [2.183, 1.842, 8.401], [8.112, 10.235, 8.064], [0.698, 2.908, 6.481], [6.048, 9.064, 9.445], [9.8, 2.844, 7.328], [9.253, 5.749, 11.077], [0.974, 1.909, 9.488], [5.594, 0.103, 7.594], [2.783, 3.637, 12.136], [6.571, 1.957, 12.194], [1.512, 9.627, 8.07], [6.315, 8.486, 10.922], [10.091, 1.973, 8.664], [8.828, 7.01, 10.12], [4.267, 4.067, 9.812], [7.318, 10.379, 5.608], [6.894, 1.002, 9.89], [3.869, 4.539, 11.323], [5.742, 0.452, 15.01], [7.854, 5.862, 6.323], [1.434, 7.113, 6.306], [0.301, 9.774, 12.606], [2.787, 8.298, 10.054], [1.994, 0.681, 6.041], [9.397, 4.352, 7.694], [9.927, 8.425, 12.393], [0.065, 0.678, 11.875], [1.193, 3.337, 12.04], [8.929, 5.835, 14.147], [4.953, 8.005, 11.587], [5.011, 2.874, 6.406], [5.503, 6.865, 6.105], [4.252, 7.87, 6.113], [7.275, 7.227, 10.588], [8.683, 8.491, 13.416], [0.867, 0.629, 10.456], [9.069, 6.907, 8.419], [4.816, 9.271, 5.397], [9.573, 8.329, 10.763], [3.288, 6.034, 11.301], [6.652, 3.574, 11.84], [2.5, 8.381, 8.462], [2.096, 2.129, 6.797], [8.59, 2.023, 6.598], [3.364, 7.655, 11.472], [5.71, 4.23, 5.824], [5.738, 3.947, 9.089], [9.753, 5.672, 12.685], [7.781, 4.175, 12.765], [7.368, 0.767, 11.433], [0.255, 4.416, 12.745], [1.685, 7.072, 7.926], [0.053, 6.23, 6.188], [9.991, 10.393, 6.314], [1.025, 9.971, 6.54], [5.244, 4.34, 12.14], [6.66, 10.376, 8.776], [6.28, 5.552, 6.612], [3.852, 8.416, 7.58], [5.303, 1.534, 5.524], [3.381, 3.003, 6.372], [5.571, 2.79, 7.95], [1.128, 8.597, 5.711], [2.67, 8.146, 12.808], [5.718, 0.02, 5.971], [2.946, 6.941, 5.62], [1.157, 5.252, 20.02], [7.456, 4.355, 14.84], [6.431, 9.14, 21.783], [2.812, 3.773, 17.681], [9.388, 7.368, 17.126], [6.428, 3.893, 21.784], [3.462, 9.771, 14.938], [8.181, 3.567, 23.595], [8.181, 8.818, 23.596], [4.679, 5.007, 22.078], [0.183, 7.033, 12.739], [1.554, 10.312, 19.943], [4.304, 0.114, 16.625], [9.929, 9.141, 21.779], [1.187, 1.124, 23.543], [8.179, 10.256, 22.07], [10.009, 6.367, 19.357], [8.445, 3.747, 18.284], [8.373, 7.715, 15.227], [9.933, 1.166, 21.588], [4.681, 1.124, 23.542], [2.927, 3.894, 21.785], [6.889, 9.754, 11.801], [3.861, 7.05, 15.152], [4.681, 10.255, 22.07], [4.265, 2.376, 19.577], [1.178, 3.565, 23.603], [4.482, 10.42, 19.966], [7.998, 2.504, 15.186], [6.43, 6.417, 21.593], [2.929, 7.671, 23.174], [8.368, 5.129, 19.833], [2.929, 2.418, 23.17], [4.907, 3.752, 18.321], [9.93, 2.42, 23.171], [2.262, 4.161, 15.059], [0.254, 1.049, 18.326], [1.175, 8.818, 23.597], [1.18, 5.005, 22.077], [8.078, 9.077, 18.22], [2.88, 0.351, 18.039], [2.932, 1.171, 21.582], [1.383, 2.373, 19.469], [3.048, 8.87, 19.111], [4.676, 3.565, 23.598], [6.173, 6.791, 19.587], [7.22, 0.975, 16.13], [9.933, 3.89, 21.784], [8.173, 1.128, 23.54], [1.291, 7.714, 18.612], [1.186, 6.377, 23.546], [1.178, 10.257, 22.069], [10.115, 9.709, 17.857], [2.934, 6.421, 21.59], [2.928, 9.145, 21.788], [9.929, 6.416, 21.593], [8.182, 6.376, 23.548], [6.538, 7.647, 17.807], [6.158, 1.096, 19.383], [6.428, 1.167, 21.584], [4.681, 8.814, 23.596], [6.431, 7.668, 23.175], [8.116, 9.592, 16.063], [5.575, 1.965, 17.265], [9.93, 7.673, 23.172], [5.077, 5.11, 19.798], [4.55, 7.792, 19.83], [6.428, 2.419, 23.168], [8.182, 5.006, 22.075], [4.68, 6.374, 23.552], [6.761, 3.045, 19.176], [4.787, 5.587, 17.111], [3.417, 1.716, 15.602], [1.405, 4.014, 18.794], [6.357, 10.297, 17.765], [2.871, 1.24, 19.748], [5.226, 7.308, 16.557], [8.342, 7.659, 19.633], [7.594, 4.671, 16.843], [8.969, 0.938, 11.651], [0.819, 1.979, 16.751], [1.189, 8.21, 15.583], [5.517, 4.138, 14.768], [4.044, 0.909, 13.726], [6.567, 7.073, 15.309], [4.086, 8.627, 17.306], [2.217, 2.819, 16.204], [0.784, 1.893, 12.693], [3.916, 5.094, 15.33], [2.629, 8.261, 14.584], [0.447, 8.281, 17.124], [8.88, 1.777, 17.992], [10.326, 4.614, 18.109]]}, "structure_after_r2SCAN": {"cell_angstrom": [10.5, 10.5, 29.0], "elements": "O Si O Si O O O O O O Si O Si O O O O Si O Si O O O Si O O Si O O O O Si Si Si O O Si O Si O O O O O O O Si Si Si O Si O Si Si O Si O O O O Si O Si Si O O O O O O Si O O Hf O O O O O O O Hf O O Hf O O Hf Hf Hf Hf O O O O O Hf O O O O O Hf O Hf Hf Hf O Hf O Hf Hf O O O Hf O Hf Hf O O O O Hf O O O O O O Hf O O Hf O O Hf O O Hf Hf O O O O Al O Al Al O O O O O O Sn O O Al O Sn Al Al O O", "tags": "100011000101101101011011100110011111000111001110001001111000010000000100112112122211122211122211212112212121122112112112212212222112221121122211111111111111111111111", "positions_angstrom": [[1.034, 3.263, 10.377], [8.499, 0.38, 6.62], [6.005, 5.307, 8.213], [9.253, 5.872, 7.156], [8.759, 10.315, 19.511], [6.858, 3.676, 10.233], [2.183, 1.842, 8.401], [8.112, 10.235, 8.064], [0.698, 2.908, 6.481], [6.117, 9.051, 9.461], [9.8, 2.844, 7.328], [9.56, 5.818, 11.04], [0.977, 1.931, 9.467], [5.594, 0.103, 7.594], [2.986, 3.316, 11.988], [6.449, 1.877, 12.211], [1.512, 9.627, 8.07], [6.411, 8.386, 10.892], [10.091, 1.973, 8.664], [9.047, 7.056, 10.09], [4.299, 4.1, 9.819], [7.318, 10.379, 5.608], [6.895, 0.992, 9.915], [3.9, 4.487, 11.34], [6.841, 0.502, 14.721], [7.854, 5.862, 6.323], [1.434, 7.113, 6.306], [0.467, 9.858, 12.586], [2.849, 8.228, 10.03], [1.994, 0.681, 6.041], [9.397, 4.352, 7.694], [10.222, 8.474, 12.244], [0.097, 0.729, 11.874], [1.361, 3.289, 11.97], [9.437, 5.815, 13.987], [5.113, 7.626, 11.372], [5.011, 2.874, 6.406], [5.503, 6.865, 6.105], [4.252, 7.87, 6.113], [7.532, 7.283, 10.624], [8.964, 8.378, 13.222], [0.864, 0.668, 10.449], [9.069, 6.907, 8.419], [4.816, 9.271, 5.397], [9.849, 8.386, 10.626], [3.212, 5.934, 11.386], [6.678, 3.643, 11.856], [2.5, 8.381, 8.462], [2.096, 2.129, 6.797], [8.59, 2.023, 6.598], [3.488, 7.55, 11.388], [5.71, 4.23, 5.824], [5.738, 3.947, 9.089], [10.248, 5.799, 12.561], [7.893, 4.065, 12.718], [7.398, 0.676, 11.412], [0.752, 4.572, 12.647], [1.685, 7.072, 7.926], [0.053, 6.23, 6.188], [9.991, 10.393, 6.314], [1.025, 9.971, 6.54], [5.282, 4.374, 12.189], [6.66, 10.376, 8.776], [6.28, 5.552, 6.612], [3.852, 8.416, 7.58], [5.303, 1.534, 5.524], [3.381, 3.003, 6.372], [5.571, 2.79, 7.95], [1.128, 8.597, 5.711], [3.052, 8.302, 12.687], [5.718, 0.02, 5.971], [2.946, 6.941, 5.62], [2.106, 5.14, 19.639], [7.888, 4.52, 14.791], [7.37, 9.036, 21.424], [3.687, 3.713, 17.21], [10.257, 7.297, 16.662], [7.367, 3.79, 21.425], [4.602, 9.8, 14.499], [9.12, 3.464, 23.236], [9.119, 8.715, 23.237], [5.617, 4.904, 21.719], [0.63, 7.173, 12.564], [2.515, 10.234, 19.533], [5.32, 0.098, 16.481], [10.868, 9.038, 21.42], [2.126, 1.021, 23.184], [9.118, 10.152, 21.71], [10.969, 6.256, 19.091], [9.265, 3.691, 17.955], [8.946, 7.672, 15.101], [10.871, 1.063, 21.229], [5.62, 1.021, 23.183], [3.866, 3.791, 21.426], [6.781, 9.728, 11.851], [4.595, 7.049, 14.839], [5.62, 10.151, 21.711], [5.211, 2.339, 19.147], [2.116, 3.461, 23.244], [5.338, 10.341, 19.561], [8.795, 2.776, 15.163], [7.369, 6.314, 21.234], [3.868, 7.567, 22.815], [9.283, 5.026, 19.482], [3.868, 2.314, 22.811], [5.933, 3.737, 17.911], [10.869, 2.317, 22.812], [2.863, 4.108, 14.703], [1.216, 0.939, 17.989], [2.114, 8.714, 23.238], [2.118, 4.902, 21.718], [8.978, 9.056, 17.963], [3.778, 0.416, 17.616], [3.871, 1.068, 21.223], [2.321, 2.301, 19.058], [3.981, 8.745, 18.863], [5.614, 3.462, 23.239], [7.173, 6.671, 19.222], [8.297, 1.084, 16.018], [10.872, 3.786, 21.424], [9.111, 1.024, 23.181], [2.135, 7.588, 18.31], [2.125, 6.274, 23.187], [2.117, 10.154, 21.71], [10.971, 9.614, 17.627], [3.873, 6.317, 21.231], [3.867, 9.042, 21.429], [10.868, 6.313, 21.234], [9.12, 6.273, 23.189], [7.473, 7.614, 17.376], [7.068, 1.036, 19.151], [7.367, 1.064, 21.225], [5.62, 8.711, 23.237], [7.369, 7.565, 22.816], [8.983, 9.604, 15.789], [6.517, 1.892, 16.917], [10.869, 7.57, 22.813], [6.094, 5.002, 19.425], [5.539, 7.692, 19.42], [7.366, 2.316, 22.809], [9.12, 4.903, 21.716], [5.619, 6.271, 23.193], [7.744, 2.877, 18.931], [5.372, 5.688, 16.945], [4.321, 1.741, 15.23], [2.314, 3.936, 18.398], [7.249, 10.261, 17.477], [3.834, 1.197, 19.396], [5.998, 7.242, 16.325], [9.258, 7.549, 19.256], [7.842, 4.606, 16.916], [8.954, 0.891, 11.696], [1.678, 1.764, 16.316], [2.159, 8.481, 15.445], [5.979, 4.041, 14.765], [5.288, 1.009, 13.726], [7.23, 6.704, 15.056], [4.98, 8.637, 16.978], [2.977, 2.747, 15.816], [0.723, 1.977, 12.683], [4.408, 5.126, 15.274], [3.476, 8.375, 14.38], [1.283, 8.22, 16.863], [9.769, 1.677, 17.592], [11.19, 4.482, 17.744]]}, "run_times": ["melt and quench of 2 cells with the learned potential PET-MAD, 64 runs (165 atoms): 2,051 to 6,573 s each on 4 vCPUs (AMD EPYC, Intel Xeon).", "r²SCAN relaxation, 127 runs (165 atoms): 98 to 1,062 s each on 16 vCPUs (AMD EPYC, Intel Xeon).", "HSE06 single point, 3 runs (165 atoms): 389 to 684 s each on 16 vCPUs (AMD EPYC)."]}